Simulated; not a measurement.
{"formula": "Ti2SnC", "space_group": "P6_3/mmc", "property": "a first look at the mean thermal expansion and, from orthorhombic up, each axis's", "method": {"name": "quasi-harmonic phonons in a learned potential, starting from the crystal as relaxed in r²SCAN", "program": "the learned potential PET-OMat", "settings": {"potential": "PET-OMat"}, "run_in": "PET-OMat", "by_quantity": ["bulk modulus: PET-OMat, Reuss's bound at 300 K, on a structure that the potential relaxed and DFT didn't", "Grüneisen parameter: PET-OMat, quasi-harmonic to first order, on a structure that the potential relaxed and DFT didn't, at 300 K", "heat capacity: PET-OMat, quasi-harmonic to first order, at constant pressure, on a structure that the potential relaxed and DFT didn't, at 300 K", "linear thermal expansion: PET-OMat, quasi-harmonic to first order, on a structure that the potential relaxed and DFT didn't, at 300 K; a mean over directions", "mean linear thermal expansion: PET-OMat, quasi-harmonic to first order, on a structure that the potential relaxed and DFT didn't; a mean over directions"], "in_general": "The potential, not DFT, relaxes the crystal, whose phonons are calculated with it pulled and pushed. Grüneisen's relation gives the expansion, at the volume of 0 K. A potential's phonons can change erratically with strain. Which axis expands most is often wrong. The potential gives the forces and stresses. Our own scripts relax the crystal and take its compliance and force constants by finite differences, phonopy interpolates those, and the scripts sum over the modes.", "caveats": ["This first-order formula was chosen here over the full quasi-harmonic one because it matched measured expansions better, and this crystal may have been among those compared."]}, "values": {"mean_linear_thermal_expansion_at_300_K_by_a_learned_potential_in_10⁻⁶/K": 9.9, "mean_linear_thermal_expansion_from_300_to_1000_K_by_a_learned_potential_in_10⁻⁶/K": 11.0, "mean_Grüneisen_parameter_at_300_K_by_a_learned_potential": 1.67, "thermal_pressure_coefficient_at_300_K_by_a_learned_potential_in_MPa/K": 3.77, "Reuss_bulk_modulus_at_300_K_by_a_learned_potential_in_GPa": "123.2 (and 131.7 at 0 K without vibrations)", "heat_capacity_at_constant_pressure_at_300_K_by_a_learned_potential_in_J/(K·mol_of_atoms)": 20.9, "thermal_expansion_along_a_at_300_K_by_a_learned_potential_in_10⁻⁶/K": 8.2, "thermal_expansion_along_b_at_300_K_by_a_learned_potential_in_10⁻⁶/K": 8.2, "thermal_expansion_along_c_at_300_K_by_a_learned_potential_in_10⁻⁶/K": 13.2}, "structure": {"cell": {"a": 3.163, "c": 13.737}, "sites": [["Ti", "4f", "1/3", "2/3", 0.5809], ["Sn", "2c", "1/3", "2/3", 0.25], ["C", "2a", 0, 0, 0]], "relaxed_in": "r²SCAN", "starting_structure": "a calculated one from the Materials Project"}, "notes_on_the_results": {"notes": ["Thermal expansion, quasi-harmonic to first order, in the learned potential PET-OMat, which learned PBE. The potential itself relaxed the crystal, to 15.07 Å³ per atom, and every value here is for that structure, which DFT didn't relax. The phonons are on a dense mesh, with the crystal pulled and pushed a little. The axes are those of its cell in P6_3/mmc, with a = 3.19 and c = 13.68 Å. The values along them are very unsure: the length of our pulls alone can part two equivalent directions by 10 × 10⁻⁶/K, as it did when hcp Zr was treated as orthorhombic. It leaves out electrons, spins, defects, melting and other changes of phase, and any anharmonicity beyond the modes' shift with strain.", "At 300 K the mean linear coefficient is 9.9 × 10⁻⁶/K: 8.2 across c and 13.2 along c. The mean coefficient is 5.3 at 100 K, 8.5 at 200 K, 10.5 at 400 K, 10.8 at 500 K, 11.2 at 700 K, 11.4 at 1000 K and 11.4 at 1300 K, and averages 11.0 from 300 to 1000 K. The modes and the stiffness are kept as at 0 K, so a real crystal's coefficient usually rises further when hot.", "At 300 K the coefficient is the mean Grüneisen parameter, 1.67, times the heat capacity, 2.25 J/(K cm³), over three times the bulk modulus, 127.3 GPa by Reuss's bound, all at the volume that zero-point motion gives at 0 K. The first two multiply to the thermal pressure coefficient, by which the pressure rises at fixed volume: 3.77 MPa/K.", "The lowest third of the modes, at 128 cm⁻¹ on average and with 72% of their kinetic energy on Sn, have a Grüneisen parameter of 2.00, and add 4.6 × 10⁻⁶/K to the mean coefficient. For the middle third (246 cm⁻¹, 94% on Ti) those are 1.58 and 3.4, and for the highest (512 cm⁻¹, 70% on C) 1.29 and 1.9.", "If the cell were held, the thermal pressure would grow by 3.42 across c and 4.48 along c, in MPa/K. The compliances that turn that into strain, at the volume of 0 K, are S₁₁ + S₁₂ = 3.47, S₁₃ = −0.82 and S₃₃ = 4.19 per TPa.", "Zero-point motion changes the static crystal's volume by +0.65%, and warming to 300 K by a further +0.56%. That takes the bulk modulus from the static crystal's 131.7 GPa to 123.2. The heat capacity at 300 K is 20.6 J/(K·mol of atoms) at constant volume, and 20.9 at constant pressure."], "on_the_method": {"caveats": ["The phonons are on a dense mesh, with the crystal pulled and pushed a little. The axes are those of its cell in P6_3/mmc, with a = 3.19 and c = 13.68 Å. The values along them are very unsure: the length of our pulls alone can part two equivalent directions by 10 × 10⁻⁶/K, as it did when hcp Zr was treated as orthorhombic. It leaves out electrons, spins, defects, melting and other changes of phase, and any anharmonicity beyond the modes' shift with strain."]}}, "run_times": {"this_calculation": ["The learned potential PET-OMat, relaxation (8 atoms): 9 s on 4 vCPUs (Intel Xeon).", "The learned potential PET-OMat, relaxation, and quasi-harmonic phonons in supercells (8-atom unit cell): 94 s on 4 vCPUs (AMD EPYC).", "Together these used 6.9 vCPU-minutes."]}}